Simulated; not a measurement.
{"formula": "Zr3Se4", "space_group": "Cmmm", "property": "band gap", "method": {"name": "HSE06, without phonons or spin–orbit coupling", "program": "dft", "known_error": "In our tests HSE06 closed several narrow gaps, of up to 0.3 eV, and an optical one of 0.75 eV. A zero can also be false where the real crystal has a lower symmetry."}, "notes": ["The calculation keeps the crystal's symmetry, so it could miss a gap that needs orbitals or charges to order, or atoms to pair."], "caution": "The crystal's structure or ground state is in some doubt; see the notes after the results.", "structure": {"cell": {"a": 7.76, "b": 10.651, "c": 3.798}, "sites": [["Zr", "2a", 0, 0, 0], ["Zr", "4f", 0.25, 0.25, 0.5], ["Se", "4h", 0.256, 0, 0.5], ["Se", "4i", 0, 0.2627, 0]], "relaxed_in": "r²SCAN", "starting_structure": "a calculated one from the Materials Project"}, "values": {"band_gap_eV": 0.0}, "ground_state": {"method": "r²SCAN", "program": "dft", "energy_above_hull_meV_per_atom": 89, "band_gap_eV": 0.0, "magnetic_order": "none"}, "notes_on_the_results": {"notes": ["The remaining notes are on the crystal's structure and ground state.", "Another structure of this formula, one built by analogy with a form of Ti₃Se₄, in space group P6_3/m, lies 70 meV per atom below the crystal."]}, "run_times": {"this_property": ["HSE06 single point with band energies (7 atoms, 96 k-points, bands at 9 k-points): 2.3 min on 16 vCPUs (AMD EPYC)."]}}